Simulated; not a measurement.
{"step": "Al(CH2CHCH2)(CH3)2* → Al(CH3)2* + CH2CHCH2*", "face": "NiAl(110)", "about": "Part of a network of reactions for the thermal atomic layer deposition of NiAl on itself. The slab was cut from the crystal at rev-vdW-DF2's lattice (a = 2.881 Å), and is 6.2 Å thick, with its lowest 50% of atoms held and Al and Ni outermost. In rev-vdW-DF2 it had the lowest surface energy of 8 endings of 5 low-index faces that aren't polar, each in its smallest cell, at chemical potentials midway between those of the film's equilibria with its two neighbouring solids. In rev-vdW-DF2's tests of this slab with Cl, CO and an adatom, a finer k-mesh than the energies' moved an energy of adsorption by up to 0.02 eV (1.2%), a wider cell (where the site was the same) by 0.01 eV (1.1%), and more held layers by 0.04 eV (2.9%), where the percentages are of those energies' mean size.", "method": "Plane-wave PAW DFT in our DFT code. rev-vdW-DF2 made the structures and vibrations, from starts that learned potentials proposed, and r²SCAN+rVV10, optB88-vdW and RPBE are single points on those structures. optB88-vdW is close kin to rev-vdW-DF2, so their agreement shows little, and RPBE has no dispersion, so it binds large fragments too weakly. A star marks what is adsorbed. Each fragment is alone in its cell on a clean face, where a film that grows is crowded and rough. Energies are electronic, with no zero-point energy unless they say so. The slab is Al32Ni32, with its lowest 32 atoms held, in a cell of 0.94 nm² by 22.5 Å, with a dipole correction. Its k-mesh is 2×2 shifted for structures and 3×3 for energies, which are extrapolated from a Gaussian smearing of 0.2 eV. Each energy had a search for lower electronic states. rev-vdW-DF2's also tested for a magnet, and the other methods have spin only where it found one. Wavenumbers are with the slab held still, so by the reduced mass the stretch of a bond to one of its atoms is too low, by up to about half where that atom is much the lighter. Reactants and products are each at their lowest found, and apart, from runs that aren't among those timed here. Free molecules and solids were relaxed in rev-vdW-DF2 too, in cells and meshes of their own, and each method has one cutoff for them and the slab. Atoms count as bonded within 1.22 times the sum of their covalent radii plus 0.1 Å, and hollows of different stacking aren't told apart.", "search": "The learned potential PET-MAD began 32 scans, and refined the lowest, which it also tried at 24 other places. Another learned potential climbed from 32 copies of the lowest tops. DFT tried 4 of the lowest paths, and a lower one may exist. Moves between sites and conformers are taken to be faster than the step. One calculator jumped between all these structures, which is the likely cause of any warning on its trajectory's energy.", "known_errors": ["Against 15 barriers of small molecules on Ru, Rh, Ir and NiAl, derived from measurements (three are those of functionals that match molecular beams, one of them RPBE), the mean absolute error was 0.41 eV (46% of the mean size) in rev-vdW-DF2, 0.50 (55%) in r²SCAN+rVV10, 0.35 (39%) in optB88-vdW and 0.16 (18%) in RPBE. On average rev-vdW-DF2 put the 7 from the gas 0.56 eV (77%) too low, the 5 splittings on the surface 0.29 eV (31%) too low and the 3 recombinations 0.28 eV (22%) too high. In rev-vdW-DF2, 29 differences between them of over 0.2 eV (0.87 on average) were 58% off, and 86% had the right sign. So rev-vdW-DF2 missed our pass mark (0.2 eV and 25%, with differences under 50% off and 85% right in sign). RPBE met it. Trends between faces are barely tested. No measured case had a halogen, a precursor or a large ligand, or was on Mo or a silicide.", "In all 26 whole reactions that were checked against tabulated enthalpies (of metal halides, carbonyls and RuO₄), all four methods put the way from the gaseous precursor to the film too far uphill, by a mean 1.6 to 1.9 eV a molecule (47% to 57% of the mean size). Their spread doesn't show this error, and how it's shared among the steps is unknown.", "A random 162 steps were searched again on PET-MAD alone, about three times as hard and from another seed. In rev-vdW-DF2 its top was over 0.1 eV lower (about 14% of a typical barrier) in 24, and that much higher in 11. Only 10 of the lower ones were converged saddles that lead to the products, and those were at most 0.5 eV lower.", "As a test of the program alone, VASP made r²SCAN+rVV10 single points on the same structures for 1099 steps of smaller fragments without spin. Its barriers differed from our DFT code's by a mean 0.004 eV (0.6% of their mean size), and by at most 0.03."], "outcome": "The top is a saddle that was converged on DFT's forces, with a negative curvature along its mode. DFT relaxations from its two sides gave the structures before and after it. Those could stop at 0.05 eV/Å, so either may be a shelf and no true minimum.", "reaction_energy_eV": {"rev-vdW-DF2": -0.15, "r²SCAN+rVV10": -0.12, "optB88-vdW": -0.15, "RPBE": -0.31, "range": "0.19 eV, 104% of their mean size (0.03 eV without RPBE)", "signs": "agree"}, "in_rev-vdW-DF2": {"apart": {"Al(CH2CHCH2)(CH3)2*": "Al to 2 Al and 2 Ni; C to 1 Ni (×2); C to 1 Al", "Al(CH3)2*": "Al to 2 Al and 2 Ni", "CH2CHCH2*": "C to 1 Ni (×2); C to 1 Al"}, "along_the_path": {"before": {"eV_against_the_top_on_the_structures_mesh": -0.14, "parting_Al1–C7_Å": 2.18, "bonded": "Al to 2 Al and 2 Ni; C to 1 Al"}, "top": {"eV_against_the_top_on_the_structures_mesh": 0.0, "parting_Al1–C7_Å": 2.34, "bonded": "Al to 1 Al and 1 Ni; C to 1 Al"}, "after": {"eV_against_the_top_on_the_structures_mesh": -0.36, "parting_Al1–C7_Å": 4.05, "bonded": "Al to 2 Al and 2 Ni; C to 1 Al (×2)"}}, "at_the_top": {"bonds_to_the_slab_Å": {"Al1–Ni(s)": [2.44], "Al1–Al(s)": [2.88], "C2–Al(s)": [2.34]}, "own_bonds_Å": {"C2–C5": 1.38, "Al1–C7": 2.34, "C5–C7": 1.43, "Al1–C10": 2.0, "Al1–C14": 1.99}, "bader_charge_e": -0.11, "bader_charges_e": {"Al1": 2.12, "C2": -0.34, "C5": -0.03, "C7": -0.53, "C10": -0.7, "C14": -0.69}, "work_function_eV": {"clean": 4.89, "with_it": 4.5}, "d_band_centre_of_the_bonded_atoms_when_clean_eV": -1.53, "largest_move_of_a_slab_atom_Å": 0.18, "wavenumbers_cm-1": "18 39 65 82 104 123 128 146 149 167 175 184 205 239 315 433 541 557 600 605 627 673 690 711 793 930 945 958 1025 1164 1172 1196 1251 1348 1388 1393 1395 1406 1423 1514 2893 2901 2932 2960 2971 2981 2983 3018 3031 3035 3118", "structure_Å": "Al1 0.00 0.00 2.22; C2 -0.72 -4.48 2.49; H3 -1.62 -5.06 2.70; H4 0.22 -5.04 2.48; C5 -0.71 -3.12 2.76; H6 -1.68 -2.65 2.98; C7 0.42 -2.25 2.71; H8 1.41 -2.73 2.63; H9 0.43 -1.56 3.57; C10 1.59 0.80 3.12; H11 2.57 0.42 2.80; H12 1.51 0.60 4.21; H13 1.61 1.89 2.98; C14 -1.68 0.23 3.26; H15 -2.55 -0.34 2.89; H16 -1.52 -0.05 4.31; H17 -1.98 1.30 3.25; Al(s) 0.61 -1.93 0.17; Ni(s) -0.23 0.39 -0.18; Al(s) -1.06 -4.30 0.18"}}, "notes": ["No barrier was sought between the gas and its adsorbed state."], "doubts": ["Some of these results are doubtful; see the notes after them."], "notes_on_the_results": {"doubts": ["On a rigid slab the saddle has no imaginary mode, so its lowest one is left out of the rates."]}, "run_times": ["a search for a fragment's poses with the learned potential PET-MAD (81 atoms): 920 s on 16 vCPUs (AMD EPYC).", "a search for a step's saddles with the learned potential PET-MAD (81 atoms): 756 s on 16 vCPUs (AMD EPYC).", "rev-vdW-DF2 search for a saddle and its ends in our DFT code, with the learned potential PET-MAD choosing the steps, 2 runs (81 atoms): 318 to 905 s each on 16 vCPUs (AMD EPYC).", "rev-vdW-DF2 relaxation of a slab in our DFT code (64 atoms): 23 s on 16 vCPUs (AMD EPYC).", "rev-vdW-DF2 single point on a slab in our DFT code, with a search for lower electronic states, 3 runs (64 to 81 atoms): 11 to 248 s each on 16 vCPUs (AMD EPYC).", "r²SCAN+rVV10 single point on a slab in our DFT code, with a search for lower electronic states, 2 runs (64 to 81 atoms): 71 to 152 s each on 16 vCPUs (AMD EPYC).", "optB88-vdW single point on a slab in our DFT code, with a search for lower electronic states, 2 runs (64 to 81 atoms): 18 to 45 s each on 16 vCPUs (AMD EPYC).", "RPBE single point on a slab in our DFT code, with a search for lower electronic states, 2 runs (64 to 81 atoms): 17 to 43 s each on 16 vCPUs (AMD EPYC).", "searches for saddles and their ends with a learned potential, and not DFT (81 atoms): 18 s on one shared H100.", "rev-vdW-DF2 force constants of an adsorbate by finite differences in our DFT code, 3 runs (81 atoms): 357 to 497 s each on 16 vCPUs (AMD EPYC)."]}